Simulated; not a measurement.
{"property": "hyperfine couplings of a paramagnetic defect, as ESR and ENDOR would see them", "host": "bixbyite Y₂O₃", "formula": "Y2O3", "defect": "Ge on a site of Y next to a vacancy of O", "symbol": "Ge_Y–v_O", "charge": 0, "spin_S": "1/2", "lies_on": "site 2 of Y's 2 kinds (6 O at a mean 2.28 Å in the crystal)", "method": "Every coupling is calculated by DFT, and not measured, in the plane-wave PAW program VASP 6.6.1 (a patched build), with the tensors as in Szász, Hornos, Marsman and Gali (Phys. Rev. B 88, 075202). Each is under its method's name: the screened hybrid HSE06; DD-PBE0, an unscreened hybrid with a share of 1/ε∞ = 0.267 of exact exchange (with ε∞ from r²SCAN in our DFT code); the meta-GGA r²SCAN; or the GGA PBEsol. With less exact exchange a trapped carrier tends to spread further. The cell has 160 sites, on r²SCAN's lattice from our DFT code, with the Γ point alone, a cutoff of 400 eV and the PAW files Ge_d_GW, O and Y_sv. The starting structure and the spin came from an earlier search over sites, shapes and spins, in r²SCAN and HSE06 in our DFT code. HSE06 relaxed it at that spin, aiming at forces under 0.05 eV/Å. Each method was then made self-consistent at that one structure and spin, from HSE06's orbitals. The contact term includes VASP's perturbative term for the core's polarisation at O, which VASP finds with a GGA's potential in every method. It leaves out the frozen core's polarisation at Ge and Y. The calculation is scalar-relativistic, with no spin–orbit coupling, and so has no g shift and no orbital term. It has no vibrations either. Nuclear spins, moments and abundances are from EasySpin's table, after Stone (IAEA INDC(NDS)-0658 and 0650).", "lab_check": "For nuclei other than transition-metal guests' own, the method passed its check against 73 measured couplings of 45 centres: HSE06's median error in a coupling's size was 7%, with 65 within 30%. DD-PBE0's was 7%, r²SCAN's 10% and PBEsol's 19%. HSE06's median error in 16 measured quadrupole couplings' sizes was 8%, and 58 of 71 centres had the point group of their source's model. Signs weren't checked, and many of the measured values were read from abstracts or from others' tables. Another 8 measured centres have no finished calculation.", "known_error": "In tests in HSE06 on a few centres, the largest coupling of the atom with the most spin changed by up to 7% in a cell twice as large (5 centres, in SiC, AlN, Si₃N₄ and HfO₂), by up to 3% with a higher cutoff and finer grids (9 centres), and by under 1% when relaxed further (10). In the first two of those tests, weaker couplings changed by up to 11% and 6%. All of those were at the Γ point. For five more centres in smaller cells of InGaZnO₄, In₂O₃ and ZnO, three of them at a mean-value point, the higher cutoff and finer grids changed none by over 4%. In narrower gaps the spin reaches further, and the errors are larger: for Se⁺ in Si, in PBEsol, 512 sites on a mesh changed the nearest Si's coupling by about 20%, and a weaker one by over a factor of two. Each PAW file was tested on a few small radicals or free ions, against all-electron X2C in PySCF in the same functional, with the coupling's operator by our own code. Each isotope below has VASP's error in a for the worst test with s-like spin, and for the worst with pure p or d spin, whose a comes from polarisation alone, where there was such a test. Those errors are percentages of the all-electron HSE06 value, and a positive one lies on the side away from zero. With p or d spin, much of r²SCAN's and PBEsol's difference from HSE06 in a is this error in the core's treatment, so b and the atoms' spins compare the functionals more fairly. The field gradients weren't tested in that way. Quadrupole couplings of B, Zn, Ga, Ge and In may be somewhat off. Searching 61 defects again, with three times the random moves, found a lower state at 7 of their 183 stable charges (4%).", "definitions": "Couplings are for H = S·A·I, with the state's whole spin S, and include the sign of the isotope's magnetic moment. The isotropic part a is the contact term. The axial part b is half of the dipolar principal value of largest size, so an axial tensor has a + 2b along its axis and a − b across it. At g = 2, 28.0 MHz splits a line by 1 mT. Vzz is the electric field gradient's principal value of largest size, and η is |Vxx − Vyy|/|Vzz|. In the methods other than HSE06, b and Vzz are from the principal values whose axes lie nearest to HSE06's. An atom's spin is the net spin, in electrons, of all the space that is nearer to it than to any other atom, so a vacancy's is shared among its neighbours. The parts by angular momentum are those within its PAW sphere, which misses much of a diffuse orbital and can take in some of a neighbour's. Places are in Å from the defect's middle. They and the axes are in the Cartesian frame of the primitive cell below. A small v is a vacancy.", "notes": ["In the search this charge was never the lowest, at any Fermi level in the gap, so it would be seen only out of equilibrium, as after light or irradiation."], "structure_in_HSE06": {"in_words": "One Ge lies 0.46 Å from a 6-fold site of Y, with 2 O at 1.92 Å. A 4-fold site of O is empty, 2.18 Å from the Ge.", "atoms_as_element_x_y_z_spin": ["Ge 0.59 0.59 0.71 0.39", "O 1.82 -0.21 1.95 0.04", "O 1.82 1.74 -0.21 0.04", "Y 0.66 -2.27 -1.79 0.15", "Y -2.16 0.93 -1.76 0.09", "Y -2.13 -1.89 0.68 0.06", "O -0.69 -3.34 -0.25 0.02", "O -1.18 -0.90 2.34 0.01", "O -3.37 -0.26 -0.25 0.01", "O -1.18 2.46 -0.53 0.01", "O -0.76 2.32 2.75 0.05", "O 1.71 -0.61 -2.79 0.04"]}, "spin_on_all_atoms_by_element": {"HSE06": {"Ge": 0.39, "O": 0.29, "Y": 0.32}, "DD-PBE0": {"Ge": 0.39, "O": 0.29, "Y": 0.32}, "r²SCAN": {"Ge": 0.38, "O": 0.29, "Y": 0.32}, "PBEsol": {"Ge": 0.35, "O": 0.3, "Y": 0.35}}, "isotopes": {"⁷³Ge": {"I": "9/2", "γ/2π_MHz/T": -1.49, "Q_barn": -0.19, "natural_abundance_percent": 7.73, "tests_on_radicals": {"with s-like spin": {"all_electron_a_in_HSE06_MHz": -209, "VASP's_error_percent": {"HSE06": -3, "r²SCAN": -4, "PBEsol": 0}}, "with pure p spin": {"all_electron_a_in_HSE06_MHz": -60.2, "VASP's_error_percent": {"HSE06": -12, "r²SCAN": -18, "PBEsol": 1}}, "VASP's_error_in_b_in_HSE06_percent": -1}}, "⁸⁹Y": {"I": "1/2", "γ/2π_MHz/T": -2.095, "natural_abundance_percent": 100.0, "tests_on_radicals": {"with pure d spin": "none", "with s-like spin": {"all_electron_a_in_HSE06_MHz": -782, "VASP's_error_percent": {"HSE06": 3, "r²SCAN": 4, "PBEsol": 3}}, "VASP's_error_in_b_in_HSE06_percent": 8}}, "¹⁷O": {"I": "5/2", "γ/2π_MHz/T": -5.774, "Q_barn": -0.0256, "natural_abundance_percent": 0.038, "tests_on_radicals": {"with s-like spin": {"all_electron_a_in_HSE06_MHz": -275, "VASP's_error_percent": {"HSE06": 3, "r²SCAN": 15, "PBEsol": 6}}, "with pure p spin": {"all_electron_a_in_HSE06_MHz": -58.8, "VASP's_error_percent": {"HSE06": 5, "r²SCAN": 69, "PBEsol": 19}}, "VASP's_error_in_b_in_HSE06_percent": 2}}}, "about_the_shells": "No symmetry was imposed on the runs. The approximate point group has those of the crystal's operations that keep the nearby atoms within 0.07 Å (0.2 Å in a flexible network, if its bonds match), and the main spins and their couplings within 15%, in HSE06 or on a mesh if one was run. Spins and tensors are averaged over it, since the supercell and its k-point often have less symmetry than the defect. Where they split like nuclei by more than that, the group found is too low. A shell is the nuclei of one element that lie about as far from the defect's middle and whose principal values match within about 5% of the largest, by symmetry or by chance. Its values are their mean, and its place, neighbours and axis are those of one of them. Only the defect's own atoms, those with the most spin and the most strongly coupled are given, and none that lies nearly as close to the defect's image in the next cell. The values are for one frozen structure, whose spin can be gathered on fewer atoms than ESR finds. A real centre that hops or tunnels between like distortions shows their average, and one on another of the host's sites may differ.", "approximate_point_group": "C1", "shells": [{"nucleus": "⁷³Ge", "count": 1, "role": "the defect's own and the one with the most spin in HSE06", "place_Å": "0.59 0.59 0.71", "neighbours": "2 O at 1.92 Å", "spin_on_each_atom": {"HSE06": 0.39, "DD-PBE0": 0.39, "r²SCAN": 0.383, "PBEsol": 0.351}, "spin_in_its_sphere_in_HSE06": {"s": 0.065, "p": 0.144, "d": 0.001}, "isotropic_a_MHz": {"HSE06": -215, "DD-PBE0": -219, "r²SCAN": -212, "PBEsol": -197}, "axial_b_MHz": {"HSE06": -17.2, "DD-PBE0": -17.3, "r²SCAN": -17.8, "PBEsol": -15.0}, "principal_values_in_HSE06_MHz": [-250, -200, -197], "axis_of_b_in_HSE06": "-0.45 0.64 0.62", "quadrupole_coupling_eQVzz/h_MHz": {"HSE06": 33.4, "DD-PBE0": 33.7, "r²SCAN": 31.4, "PBEsol": 32.4}, "η_in_HSE06": 0.36}, {"nucleus": "⁸⁹Y", "count": 1, "place_Å": "0.66 -2.27 -1.79", "from_the_nearest_atom_with_the_most_spin_Å": 3.79, "neighbours": "5 O at 2.21 to 2.30 Å", "spin_on_each_atom": {"HSE06": 0.155, "DD-PBE0": 0.155, "r²SCAN": 0.153, "PBEsol": 0.153}, "spin_in_its_sphere_in_HSE06": {"s": 0.011, "p": 0.034, "d": 0.035, "f": 0.002}, "isotropic_a_MHz": {"HSE06": -54.4, "DD-PBE0": -54.6, "r²SCAN": -57.0, "PBEsol": -56.0}, "axial_b_MHz": {"HSE06": -4.91, "DD-PBE0": -4.96, "r²SCAN": -5.59, "PBEsol": -4.85}, "principal_values_in_HSE06_MHz": [-64.2, -50.0, -48.9], "axis_of_b_in_HSE06": "-0.42 0.77 0.48"}, {"nucleus": "¹⁷O", "count": 1, "place_Å": "-0.76 2.32 2.75", "from_the_nearest_atom_with_the_most_spin_Å": 3.0, "neighbours": "3 Y at 2.14 to 2.23 Å", "spin_on_each_atom": {"HSE06": 0.052, "DD-PBE0": 0.052, "r²SCAN": 0.053, "PBEsol": 0.049}, "spin_in_its_sphere_in_HSE06": {"s": 0.004, "p": 0.029}, "isotropic_a_MHz": {"HSE06": -30.4, "DD-PBE0": -30.7, "r²SCAN": -34.4, "PBEsol": -24.6}, "core's_part_of_a_in_HSE06_MHz": 4.43, "axial_b_MHz": {"HSE06": -5.85, "DD-PBE0": -5.93, "r²SCAN": -6.27, "PBEsol": -5.34}, "principal_values_in_HSE06_MHz": [-42.1, -24.6, -24.4], "axis_of_b_in_HSE06": "-0.46 0.57 0.68", "quadrupole_coupling_eQVzz/h_MHz": {"HSE06": -1.51, "DD-PBE0": -1.53, "r²SCAN": -1.68, "PBEsol": -1.66}, "η_in_HSE06": 0.84}, {"nucleus": "¹⁷O", "count": 1, "place_Å": "1.82 -0.21 1.95", "from_the_nearest_atom_with_the_most_spin_Å": 1.92, "neighbours": "1 Ge at 1.92 Å and 3 Y at 2.31 to 2.44 Å", "spin_on_each_atom": {"HSE06": 0.042, "DD-PBE0": 0.043, "r²SCAN": 0.043, "PBEsol": 0.043}, "spin_in_its_sphere_in_HSE06": {"s": 0.002, "p": 0.026}, "isotropic_a_MHz": {"HSE06": -14.9, "DD-PBE0": -15.2, "r²SCAN": -18.9, "PBEsol": -12.4}, "core's_part_of_a_in_HSE06_MHz": 4.48, "axial_b_MHz": {"HSE06": -7.66, "DD-PBE0": -7.78, "r²SCAN": -7.85, "PBEsol": -6.8}, "principal_values_in_HSE06_MHz": [-30.2, -8.94, -5.58], "axis_of_b_in_HSE06": "-0.60 0.78 0.17", "quadrupole_coupling_eQVzz/h_MHz": {"HSE06": -3.18, "DD-PBE0": -3.17, "r²SCAN": -3.08, "PBEsol": -2.91}, "η_in_HSE06": 0.4}, {"nucleus": "⁸⁹Y", "count": 1, "place_Å": "-2.16 0.93 -1.76", "from_the_nearest_atom_with_the_most_spin_Å": 3.71, "neighbours": "5 O at 2.17 to 2.31 Å", "spin_on_each_atom": {"HSE06": 0.089, "DD-PBE0": 0.089, "r²SCAN": 0.09, "PBEsol": 0.098}, "spin_in_its_sphere_in_HSE06": {"s": 0.004, "p": 0.019, "d": 0.018, "f": 0.001}, "isotropic_a_MHz": {"HSE06": -22.3, "DD-PBE0": -22.2, "r²SCAN": -25.3, "PBEsol": -27.9}, "axial_b_MHz": {"HSE06": -2.71, "DD-PBE0": -2.73, "r²SCAN": -3.23, "PBEsol": -2.9}, "principal_values_in_HSE06_MHz": [-27.7, -19.7, -19.5], "axis_of_b_in_HSE06": "-0.68 0.70 -0.22"}, {"nucleus": "¹⁷O", "count": 1, "place_Å": "1.82 1.74 -0.21", "from_the_nearest_atom_with_the_most_spin_Å": 1.92, "neighbours": "1 Ge at 1.92 Å and 3 Y at 2.32 to 2.43 Å", "spin_on_each_atom": {"HSE06": 0.043, "DD-PBE0": 0.043, "r²SCAN": 0.044, "PBEsol": 0.044}, "spin_in_its_sphere_in_HSE06": {"s": 0.001, "p": 0.028}, "isotropic_a_MHz": {"HSE06": -10.7, "DD-PBE0": -10.9, "r²SCAN": -14.7, "PBEsol": -7.9}, "core's_part_of_a_in_HSE06_MHz": 4.85, "axial_b_MHz": {"HSE06": -7.64, "DD-PBE0": -7.75, "r²SCAN": -7.89, "PBEsol": -6.95}, "principal_values_in_HSE06_MHz": [-25.9, -4.41, -1.61], "axis_of_b_in_HSE06": "-0.52 0.30 0.80", "quadrupole_coupling_eQVzz/h_MHz": {"HSE06": -3.1, "DD-PBE0": -3.09, "r²SCAN": -3.01, "PBEsol": -2.87}, "η_in_HSE06": 0.3}, {"nucleus": "¹⁷O", "count": 1, "place_Å": "1.71 -0.61 -2.79", "from_the_nearest_atom_with_the_most_spin_Å": 3.86, "neighbours": "4 Y at 2.21 to 2.35 Å", "spin_on_each_atom": {"HSE06": 0.038, "DD-PBE0": 0.039, "r²SCAN": 0.038, "PBEsol": 0.04}, "spin_in_its_sphere_in_HSE06": {"s": 0.001, "p": 0.011}, "isotropic_a_MHz": {"HSE06": -11.5, "DD-PBE0": -11.6, "r²SCAN": -12.9, "PBEsol": -11.1}, "core's_part_of_a_in_HSE06_MHz": 1.78, "axial_b_MHz": {"HSE06": -2.7, "DD-PBE0": -2.73, "r²SCAN": -3.03, "PBEsol": -2.72}, "principal_values_in_HSE06_MHz": [-16.9, -9.09, -8.42], "axis_of_b_in_HSE06": "-0.59 0.43 0.69", "quadrupole_coupling_eQVzz/h_MHz": {"HSE06": 0.79, "DD-PBE0": 0.8, "r²SCAN": 0.87, "PBEsol": 0.78}, "η_in_HSE06": 0.92}, {"nucleus": "⁸⁹Y", "count": 1, "place_Å": "-2.13 -1.89 0.68", "from_the_nearest_atom_with_the_most_spin_Å": 3.68, "neighbours": "5 O at 2.16 to 2.35 Å", "spin_on_each_atom": {"HSE06": 0.058, "DD-PBE0": 0.058, "r²SCAN": 0.057, "PBEsol": 0.062}, "spin_in_its_sphere_in_HSE06": {"s": 0.002, "p": 0.013, "d": 0.015, "f": 0.001}, "isotropic_a_MHz": {"HSE06": -11.7, "DD-PBE0": -11.7, "r²SCAN": -11.5, "PBEsol": -14.0}, "axial_b_MHz": {"HSE06": -2.01, "DD-PBE0": -2.01, "r²SCAN": -2.29, "PBEsol": -2.16}, "principal_values_in_HSE06_MHz": [-15.7, -9.75, -9.6], "axis_of_b_in_HSE06": "-0.55 -0.49 0.68"}], "agreement_between_methods": {"about": "Each is against HSE06. The overlap is 1 − Σ|s − s′|/Σ(|s| + |s′|) over all atoms, and is 1 where their spins are the same. The counts and the mean are over the shells above that have a principal value of 5 MHz or more in HSE06, and the mean is of the changes' sizes, in the principal value whose axis lies nearest to that of HSE06's largest. DD-PBE0 has nearly HSE06's share of exact exchange in this host, so their agreement is little test.", "DD-PBE0": {"overlap_of_the_atoms'_spins": 1.0, "shells_with_the_same_sign_of_a": "8 of 8", "same_strongest_shell": true, "mean_change_in_the_largest_principal_value_percent": 1}, "r²SCAN": {"overlap_of_the_atoms'_spins": 0.99, "shells_with_the_same_sign_of_a": "8 of 8", "same_strongest_shell": true, "mean_change_in_the_largest_principal_value_percent": 10}, "PBEsol": {"overlap_of_the_atoms'_spins": 0.95, "shells_with_the_same_sign_of_a": "8 of 8", "same_strongest_shell": true, "mean_change_in_the_largest_principal_value_percent": 12}}, "host_crystal": {"space_group": "Ia-3", "primitive_cell_Å": ["5.3045 5.3045 5.3045", "5.3045 -5.3045 -5.3045", "-5.3045 5.3045 -5.3045"], "supercell_matrix": [[-1, 1, 0], [0, -1, 1], [1, 2, 1]], "nearest_image_Å": 15}, "run_times": ["a rough start in PBEsol or PBEsol+U, an HSE06 relaxation, and the couplings in HSE06 and then in the three other methods, in VASP (159 atoms): 4,185 s on 32 vCPUs (Intel Xeon)."]}